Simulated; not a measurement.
{"material": "amorphous SiO₂/largely crystalline HfO₂ with an oxide layer of 50% Po and 50% Y, at 3.6×10¹⁴ cations/cm²", "family": "thinner and thicker dipole layers between amorphous silica and largely crystalline hafnia", "design": {"dopant": "Y", "codopant": "Po", "share": 50, "cations": 4}, "added_cations_1e14_per_cm2": {"Po": 1.81, "Y": 1.81}, "method": "Learned potentials made this structure. NEP89 quenched the two films, and PET-MAD relaxed them, and then, with every mass set to 25 u, melted the middle of the stack at 5000 K, held it at 3200 K for 4.5 ps, cooled it to 1400 K in 9 ps and then to 100 K, and relaxed it. r²SCAN at 500 eV (PAW, Γ point, dipole correction) then relaxed it for up to 12 steps, towards 0.12 eV/Å. Atoms tagged 0 stayed where the potentials put them, and those tagged 2 moved as one body. The undoped stacks' and crystalline oxides' values were calculated beforehand in the DFT code, with the same PAW files. A threshold shift is the vacuum step of a blank, which is the same stack with a layer of HfO₂, less this stack's. The blank's layer has as many cations as this one. What HSE06 adds to the blank is taken from a blank with eight. No cell was tested for whether bonds still join the silica to the hafnia.", "check_against_measurements": "At this dose the method failed its check. With La, Al and Y, mean shifts from the blank were 0.165 V off, where predicting no shift gives 0.166, though the three came out in the measured order. From the stack with no layer, which wasn't the check's zero, they were 0.05 V off. The measured values were interpolated or scaled from other doses, and the other elements and quantities are unchecked at this one. No measured shift was compared for Po. Measured with Y alone, in other stacks: −0.14 V for 0.1 nm of its oxide, and −0.22 V for 0.7 nm (Zheng et al., IEEE Transactions on Electron Devices, 2022).", "limits": "There is no silicon channel, gate metal or fixed charge, and the layer was put at the interface by hand. The potentials have no explicit long-range electrostatics. PET-MAD's energies favour large dipoles more than r²SCAN's do, so it probably exaggerates differences between layers. The slab's free faces can set its gap. The melt's height is fixed by an assumed volume for each oxide, which the added thickness mostly repeats.", "note": "This is one small glass. Its step scatters from glass to glass by 0.6 to 1.2 V, depending on the layer, so only the mean of many is a prediction. A state's shares are as the DFT code divides it among the atoms, and another division would give other shares.", "zero_of_the_shifts": "The blank only adds HfO₂ to HfO₂, which should shift nothing, yet its vacuum step lies 0.21 ± 0.05 V from that of the stack with no layer, for an unknown cause. So the zero of these shifts is unsure by about that much, and those from the blank were mostly more negative than the measured ones.", "threshold_shift_of_all_cells_V": {"mean": -0.517, "standard_error": 0.073, "cells": 127, "mean_from_the_stack_with_no_layer": -0.297}, "r2SCAN": {"vacuum_step_hafnia_less_silica_eV": -0.957, "slab_gap_eV": 1.569, "highest_filled_state_shares": {"O": 0.95, "Si": 0.0, "Hf": 0.05, "Po": 0.0, "Y": 0.0}, "lowest_empty_state_shares": {"O": 0.45, "Si": 0.01, "Hf": 0.02, "Po": 0.52, "Y": 0.0}, "threshold_shift_V": -0.215, "largest_force_left_eV_per_angstrom": 0.227, "dopants": {"Po": {"effective_coordination_number": 2.74, "oxygen_bond_angstrom": 2.002, "share_of_its_oxygens_on_Si": 0.17, "share_of_its_oxygens_on_Hf": 0.67}, "Y": {"effective_coordination_number": 5.03, "oxygen_bond_angstrom": 2.236, "share_of_its_oxygens_on_Si": 0.27, "share_of_its_oxygens_on_Hf": 0.91}}, "Si_O_Si_bridges": 44, "oxygens_on_one_Si": 8, "O_O_bonds": 0}, "structure_from_the_learned_potentials": {"cell_angstrom": [10.5, 10.5, 28.0], "elements": "O Si O Si O O O Si O O Si Si O O Si Si O Si O Si O O O O O O Si O O Si Si O Si O O O O O O O O O Si O Si Si Si Si O O O O O O O O Si Si O O O O Si Si O O Si O O O O Si O O Hf O Hf O O O O O O O Hf Hf O Hf O O O O O O O O O O O Hf O Hf O O O Hf Hf O Hf O Hf O O O O Hf O O O O O Hf Hf Hf O Hf O Hf O O O O O Hf Hf O Hf Hf Hf O Hf O Hf O Po O O Po Y Y O O O O O", "tags": "10011010111001110001011000111001110010000001100101111000100010110011111012112111111111122212211122222221211122212221212122211111222121122221112211111111111", "positions_angstrom": [[5.646, 1.494, 12.174], [8.084, 5.656, 6.593], [2.458, 1.23, 7.789], [8.567, 9.756, 11.751], [4.002, 5.811, 9.812], [4.621, 7.228, 5.498], [2.618, 3.318, 9.787], [8.967, 0.831, 7.177], [4.927, 5.434, 19.084], [5.531, 8.117, 10.307], [3.483, 4.472, 10.591], [7.81, 8.662, 6.794], [7.625, 8.585, 8.427], [8.184, 6.868, 10.46], [2.367, 6.655, 12.118], [6.528, 9.108, 9.497], [8.011, 5.58, 8.221], [2.859, 3.557, 5.76], [8.404, 7.239, 6.266], [7.946, 6.96, 12.066], [5.014, 1.647, 7.236], [7.929, 0.278, 12.833], [9.934, 10.036, 10.986], [6.356, 9.006, 6.162], [0.539, 3.223, 7.957], [4.599, 8.04, 7.961], [6.008, 2.73, 11.192], [9.293, 4.562, 10.347], [6.38, 7.0, 12.48], [5.016, 5.669, 5.912], [3.93, 6.607, 8.388], [7.418, 9.828, 10.614], [1.232, 7.398, 9.236], [2.596, 5.053, 11.813], [9.648, 1.973, 6.228], [4.716, 5.544, 7.49], [1.467, 0.834, 10.252], [10.43, 6.488, 8.945], [6.643, 5.344, 5.828], [5.637, 10.237, 8.751], [2.336, 6.854, 8.145], [2.965, 3.714, 7.371], [6.07, 1.26, 8.383], [7.375, 3.412, 11.702], [5.247, 8.017, 11.91], [10.417, 3.417, 6.439], [4.815, 8.59, 6.432], [9.693, 8.701, 16.46], [9.85, 0.458, 8.472], [1.574, 6.862, 13.471], [6.012, 0.431, 14.619], [2.748, 9.502, 16.052], [1.642, 7.235, 10.785], [3.967, 4.629, 5.165], [7.546, 1.38, 7.735], [0.984, 8.976, 9.037], [6.308, 0.286, 13.087], [3.644, 0.997, 6.647], [3.87, 9.921, 6.217], [9.304, 4.615, 6.208], [4.766, 3.756, 11.27], [1.226, 3.705, 5.456], [9.009, 5.888, 9.456], [8.787, 4.211, 11.849], [8.76, 9.914, 6.389], [3.258, 1.998, 5.4], [0.318, 10.347, 9.653], [5.449, 9.475, 12.572], [6.068, 2.234, 9.659], [8.506, 5.598, 12.718], [3.799, 7.451, 12.255], [2.073, 2.758, 8.324], [10.344, 7.155, 16.588], [3.146, 9.146, 21.013], [10.444, 0.51, 18.83], [7.451, 10.492, 18.272], [1.394, 8.032, 21.299], [1.576, 7.73, 19.198], [1.867, 0.002, 18.736], [5.194, 9.09, 16.598], [0.246, 1.88, 14.645], [2.568, 1.626, 16.543], [1.975, 4.314, 14.965], [8.132, 7.619, 19.109], [3.363, 8.992, 18.14], [3.013, 5.746, 18.725], [4.775, 2.629, 19.3], [10.145, 0.119, 22.402], [8.393, 4.216, 22.828], [4.892, 4.216, 22.835], [6.864, 4.053, 17.516], [8.396, 1.41, 22.777], [1.396, 9.47, 22.825], [4.959, 8.25, 19.141], [4.318, 0.315, 18.077], [8.137, 8.694, 16.187], [10.144, 9.146, 21.012], [8.393, 9.468, 22.827], [4.894, 6.659, 22.778], [3.146, 5.366, 22.404], [10.141, 1.369, 20.817], [3.146, 0.115, 22.404], [1.391, 6.66, 22.77], [8.887, 5.24, 18.734], [1.39, 1.412, 22.774], [10.041, 3.608, 18.148], [10.206, 6.863, 18.675], [9.581, 4.125, 16.198], [6.644, 0.117, 22.404], [3.147, 3.896, 21.013], [8.392, 2.781, 21.302], [3.099, 7.036, 17.216], [6.64, 3.897, 21.014], [3.146, 1.369, 20.822], [4.895, 9.467, 22.831], [3.555, 3.407, 15.831], [6.639, 6.62, 20.822], [1.574, 10.264, 13.158], [6.642, 9.148, 21.012], [0.922, 5.22, 18.507], [10.144, 6.618, 20.817], [8.393, 8.032, 21.301], [6.643, 5.365, 22.406], [1.453, 0.474, 15.15], [8.56, 2.649, 19.206], [0.145, 3.756, 14.582], [3.265, 1.383, 14.243], [4.492, 0.37, 15.902], [1.397, 4.218, 22.827], [3.145, 6.619, 20.82], [4.898, 1.41, 22.78], [6.642, 6.606, 17.088], [8.395, 6.657, 22.771], [3.057, 1.86, 18.585], [6.866, 5.741, 18.927], [10.145, 3.894, 21.012], [4.894, 8.029, 21.303], [1.396, 2.78, 21.3], [10.145, 5.366, 22.401], [4.978, 4.784, 15.295], [6.794, 8.79, 17.725], [1.185, 2.569, 19.214], [4.893, 2.779, 21.304], [6.643, 1.371, 20.82], [2.675, 1.022, 12.1], [9.901, 3.524, 12.727], [5.147, 2.188, 16.446], [6.886, 5.058, 15.796], [1.795, 7.512, 15.472], [6.561, 1.907, 18.361], [10.204, 1.627, 17.333], [8.672, 8.32, 12.518], [3.111, 3.934, 17.668], [10.029, 9.183, 18.001], [0.197, 9.346, 15.371]]}, "structure_after_r2SCAN": {"cell_angstrom": [10.5, 10.5, 28.0], "elements": "O Si O Si O O O Si O O Si Si O O Si Si O Si O Si O O O O O O Si O O Si Si O Si O O O O O O O O O Si O Si Si Si Si O O O O O O O O Si Si O O O O Si Si O O Si O O O O Si O O Hf O Hf O O O O O O O Hf Hf O Hf O O O O O O O O O O O Hf O Hf O O O Hf Hf O Hf O Hf O O O O Hf O O O O O Hf Hf Hf O Hf O Hf O O O O O Hf Hf O Hf Hf Hf O Hf O Hf O Po O O Po Y Y O O O O O", "tags": "10011010111001110001011000111001110010000001100101111000100010110011111012112111111111122212211122222221211122212221212122211111222121122221112211111111111", "positions_angstrom": [[5.625, 1.486, 12.237], [8.084, 5.656, 6.593], [2.458, 1.23, 7.789], [8.534, 9.705, 11.77], [3.992, 5.776, 9.795], [4.621, 7.228, 5.498], [2.623, 3.27, 9.774], [8.967, 0.831, 7.177], [4.801, 5.055, 18.934], [5.484, 8.069, 10.273], [3.486, 4.42, 10.562], [7.81, 8.662, 6.794], [7.625, 8.585, 8.427], [8.173, 6.874, 10.456], [2.33, 6.561, 12.076], [6.499, 9.077, 9.486], [8.011, 5.58, 8.221], [2.859, 3.557, 5.76], [8.404, 7.239, 6.266], [7.934, 6.938, 12.063], [5.014, 1.647, 7.236], [7.855, 0.196, 12.858], [9.874, 10.024, 10.981], [6.356, 9.006, 6.162], [0.539, 3.223, 7.957], [4.599, 8.04, 7.961], [5.978, 2.69, 11.215], [9.254, 4.555, 10.305], [6.37, 7.039, 12.481], [5.016, 5.669, 5.912], [3.93, 6.607, 8.388], [7.361, 9.743, 10.656], [1.23, 7.399, 9.223], [2.565, 4.984, 11.755], [9.648, 1.973, 6.228], [4.716, 5.544, 7.49], [1.479, 0.715, 10.368], [10.43, 6.488, 8.945], [6.643, 5.344, 5.828], [5.637, 10.237, 8.751], [2.336, 6.854, 8.145], [2.965, 3.714, 7.371], [6.07, 1.26, 8.383], [7.354, 3.365, 11.692], [5.194, 7.965, 11.875], [10.417, 3.417, 6.439], [4.815, 8.59, 6.432], [9.437, 8.325, 16.384], [9.85, 0.458, 8.472], [1.469, 6.644, 13.394], [5.917, 0.198, 14.613], [2.511, 9.248, 16.035], [1.652, 7.235, 10.767], [3.967, 4.629, 5.165], [7.546, 1.38, 7.735], [0.984, 8.976, 9.037], [6.23, 0.215, 13.08], [3.644, 0.997, 6.647], [3.87, 9.921, 6.217], [9.304, 4.615, 6.208], [4.766, 3.741, 11.269], [1.226, 3.705, 5.456], [9.004, 5.9, 9.449], [8.745, 4.185, 11.793], [8.76, 9.914, 6.389], [3.258, 1.998, 5.4], [0.298, 10.333, 9.67], [5.27, 9.483, 12.466], [6.044, 2.183, 9.688], [8.449, 5.547, 12.687], [3.755, 7.381, 12.255], [2.073, 2.758, 8.324], [10.14, 6.803, 16.479], [3.012, 8.749, 20.866], [10.234, 0.189, 18.672], [7.25, 10.088, 18.062], [1.26, 7.635, 21.151], [1.426, 7.394, 19.05], [1.65, -0.352, 18.652], [4.997, 8.717, 16.407], [0.392, 1.523, 14.142], [2.472, 1.353, 16.464], [1.982, 3.971, 14.79], [7.981, 7.207, 18.959], [3.114, 8.642, 18.075], [2.896, 5.427, 18.579], [4.669, 2.26, 19.158], [10.011, -0.278, 22.254], [8.259, 3.82, 22.68], [4.758, 3.819, 22.688], [6.82, 3.652, 17.362], [8.262, 1.014, 22.629], [1.263, 9.074, 22.678], [4.773, 7.873, 18.986], [4.127, -0.069, 17.976], [7.898, 8.259, 16.067], [10.01, 8.75, 20.865], [8.259, 9.072, 22.68], [4.76, 6.262, 22.63], [3.012, 4.969, 22.256], [10.007, 0.972, 20.67], [3.012, -0.281, 22.257], [1.257, 6.264, 22.623], [8.782, 4.818, 18.598], [1.256, 1.015, 22.627], [9.981, 3.301, 17.984], [10.05, 6.509, 18.557], [9.608, 3.662, 16.026], [6.511, -0.28, 22.256], [3.013, 3.5, 20.865], [8.259, 2.384, 21.154], [2.905, 6.725, 17.074], [6.506, 3.501, 20.867], [3.012, 0.973, 20.674], [4.761, 9.07, 22.684], [3.505, 3.116, 15.748], [6.505, 6.223, 20.674], [1.539, 9.591, 13.273], [6.508, 8.751, 20.864], [0.803, 4.883, 18.386], [10.01, 6.222, 20.67], [8.259, 7.635, 21.154], [6.509, 4.969, 22.258], [1.071, 0.244, 15.442], [8.625, 2.069, 18.92], [0.181, 3.392, 14.39], [3.166, 1.028, 14.154], [4.317, 0.013, 15.821], [1.263, 3.822, 22.68], [3.012, 6.223, 20.673], [4.764, 1.013, 22.632], [6.46, 6.213, 16.974], [8.262, 6.261, 22.624], [2.946, 1.516, 18.491], [6.731, 5.335, 18.803], [10.011, 3.498, 20.865], [4.76, 7.633, 21.155], [1.262, 2.384, 21.153], [10.011, 4.97, 22.253], [4.963, 4.416, 15.14], [6.534, 8.385, 17.596], [1.008, 2.184, 19.017], [4.759, 2.382, 21.157], [6.509, 0.975, 20.672], [2.643, 0.294, 12.28], [9.883, 3.466, 12.599], [4.997, 1.828, 16.398], [6.832, 4.709, 15.687], [1.588, 7.325, 15.355], [6.446, 1.523, 18.201], [10.314, 1.024, 16.904], [8.695, 8.272, 12.532], [2.992, 3.623, 17.563], [9.803, 8.831, 17.913], [-0.069, 9.039, 15.332]]}, "run_times": ["melt and quench of 2 cells with the learned potential PET-MAD, 64 runs (155 atoms): 2,011 to 4,575 s each on 4 vCPUs (AMD EPYC, Intel Xeon).", "r²SCAN relaxation, 128 runs (155 atoms): 317 to 1,698 s each on 16 vCPUs (AMD EPYC, Intel Xeon).", "HSE06 single point, 4 runs (155 atoms): 602 to 861 s each on 16 vCPUs (AMD EPYC)."]}